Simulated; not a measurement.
{"formula": "La3YN4", "space_group": "P2/c", "property": "effective masses", "method": {"name": "r²SCAN without spin–orbit coupling or phonons, as the bare bands' conductivity masses, averaged over each edge's carriers at 300 K", "program": "The DFT code and BoltzTraP2 26.3.1"}, "notes": ["A carrier's mass is the harmonic mean over directions.", "The distance to the next band is the least at one k-point, among the states within 0.1 eV of the edge."], "caution": "Some of these results are doubtful; see the notes after them.", "values": {"electron_mass_mₑ": 0.36, "electron_masses_by_direction_mₑ": {"along b": 0.41, "across that direction": 0.34}, "electron_density_of_states_mass_mₑ": 0.84, "effective_density_of_conduction_states_at_300_K_per_cm3": 1.9e+19, "conduction_bottom_at": "Γ", "distance_to_the_next_conduction_band_eV": 0.0, "hole_mass_mₑ": 0.69, "hole_masses_by_direction_mₑ": {"at 3° from [101]": 0.51, "along b": 0.54, "at 3° from [10−1]": 1.9}, "hole_density_of_states_mass_mₑ": 1.7, "effective_density_of_valence_states_at_300_K_per_cm3": 5.6e+19, "valence_top_at": "Γ", "distance_to_the_next_valence_band_eV": 0.0}, "structure": {"cell": {"a": 6.376, "b": 7.37, "c": 6.369, "beta": 109.49}, "sites": [["La", "2e", 0, 0.1224, 0.25], ["La", "2e", 0, 0.6303, 0.25], ["La", "2f", 0.5, 0.3702, 0.25], ["Y", "2f", 0.5, 0.8762, 0.25], ["N", "4g", 0.2528, 0.361, 0.5099], ["N", "4g", 0.263, 0.1232, 0.9961]], "relaxed_in": "r²SCAN", "starting_structure": "a calculated one from the Alexandria database"}, "ground_state": {"method": "r²SCAN", "program": "dft", "energy_above_hull_meV_per_atom": 44, "magnetic_order": "none"}, "notes_on_the_results": {"notes": ["The gap of these bands, 0.39 eV, is well under HSE06's with spin–orbit coupling, 0.77, so their edges may be other states than the real ones, or have other shapes.", "The remaining notes are on the crystal's structure and ground state.", "In r²SCAN, a gap as narrow as this crystal's is often half the real one, or less."], "on_the_method": {"known_error": "These bands' gap is far from HSE06's, which our tests don't cover, and a light band's mass can then be off by a factor of two or more."}}, "run_times": {"this_property": ["r²SCAN single point with band energies, 6 runs (16 atoms, 72 k-points): from 12 s (bands at 63 k-points) to 27 s (bands at 285 k-points) on 16 vCPUs (AMD EPYC), summing to 2.1 min.", "BoltzTraP2, band interpolation and Boltzmann transport (16 atoms, 8 bands, 772 irreducible k-points): 27 s on 4 vCPUs (AMD EPYC).", "Together these used 35 vCPU-minutes."]}}